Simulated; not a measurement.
{"formula": "Cs3Na2AgF9", "space_group": "P-3m1", "property": "Bader charges", "method": {"name": "r²SCAN, with Bader's analysis of the density", "program": "our DFT code", "known_error": "In our tests on over 100 crystals, our DFT code's and VASP's mean charges of an element differed by 0.01 e in the median, and by about 0.3 e at most, in perchlorates, where our DFT code's match a calculation with all the electrons."}, "notes": ["Sites are numbered by element in the order of the structure's list, and are given only where an element's atoms differ by 0.05 e or more.", "A range is over the atoms of one site, which the magnetic order or its distortion makes unlike.", "A Bader charge is not an oxidation state: in a salt it's usually smaller, and in an alloy it also counts how the atoms share the space.", "Our own script averages the atoms' charges, and gives any maximum of the density on a bond between two like atoms of a non-metal or metalloid to those atoms.", "Electrons between the atoms, as in an electride, count as an atom's unless the density has a maximum there.", "The remaining notes are on the crystal's structure and ground state.", "Without a U, r²SCAN can turn an insulating oxide or halide with moments into a metal.", "r²SCAN can give a metal moments that are too large, or that the real one lacks, and can choose the wrong order."], "caution": "The crystal's structure or ground state is in some doubt; see the notes after the results.", "structure": {"cell": {"a": 6.3, "c": 7.751}, "sites": [["Cs", "1a", 0, 0, 0], ["Cs", "2d", "1/3", "2/3", 0.3051], ["Na", "2d", "1/3", "2/3", 0.8398], ["Ag", "1b", 0, 0, 0.5], ["F", "3e", 0.5, 0, 0], ["F", "6i", 0.1522, 0.8478, 0.6475]], "relaxed_in": "r²SCAN", "starting_structure": "a calculated one from the Alexandria database"}, "values": {"mean_charges_e": {"Cs": 0.92, "Na": 0.9, "Ag": 1.7, "F": -0.7}, "charges_of_unlike_sites_e": {"F1": -0.81, "F2": {"from": -0.68, "to": -0.62}}, "mean_basin_volumes_Å3": {"Cs": 32.4, "Na": 8.3, "Ag": 11.2, "F": 15.7}}, "ground_state": {"method": "r²SCAN", "program": "our DFT code", "energy_above_hull_meV_per_atom": 21, "magnetic_order": "ferromagnetic", "kind_of_order_is_decided_in_this_method": false}, "notes_on_the_results": {"notes": ["The remaining notes are on the crystal's structure and ground state.", "The magnetic order is undecided, since the lowest states are too close to rank with confidence.", "A distortion to a lower symmetry strains the crystal by up to 0.9% and shifts atoms by up to 0.08 Å, which is averaged out in the structure that is given.", "The ground state's Fermi level lies about 0.1 eV below a gap of about 0.5 eV, with 1 hole between them for every 15 atoms."]}, "run_times": {"this_property": ["Our DFT code, r²SCAN single point with Bader charges (30 atoms, 256 k-points, spin-polarised): 4.9 min on 16 vCPUs (Intel Xeon)."]}}